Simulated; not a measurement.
{"formula": "Ca2BiPtO6", "space_group": "P2_1/c", "property": "Bader charges", "method": {"name": "r²SCAN, with Bader's analysis of the density", "program": "our DFT code", "known_error": "In our tests on over 100 crystals, our DFT code's and VASP's mean charges of an element differed by 0.01 e in the median, and by about 0.3 e at most, in perchlorates, where our DFT code's match a calculation with all the electrons."}, "notes": ["A Bader charge is not an oxidation state: in a salt it's usually smaller, and in an alloy it also counts how the atoms share the space.", "Our own script averages the atoms' charges, and gives any maximum of the density on a bond between two like atoms of a non-metal or metalloid to those atoms.", "Electrons between the atoms, as in an electride, count as an atom's unless the density has a maximum there.", "The values leave out spin–orbit coupling.", "The remaining notes are on the crystal's structure and ground state.", "Without a U, r²SCAN can turn an insulating oxide or halide with moments into a metal.", "r²SCAN can give a metal moments that are too large, or that the real one lacks, and can choose the wrong order."], "values": {"mean_charges_e": {"Ca": 1.61, "Bi": 2.12, "Pt": 1.63, "O": -1.16}, "mean_basin_volumes_Å3": {"Ca": 11.7, "Bi": 15.3, "Pt": 12.6, "O": 13.2}}, "structure": {"cell": {"a": 5.582, "b": 5.834, "c": 9.668, "beta": 124.1}, "sites": [["Ca", "4e", 0.2736, 0.0641, 0.7519], ["Bi", "2a", 0, 0, 0], ["Pt", "2d", 0.5, 0, 0.5], ["O", "4e", 0.1436, 0.0527, 0.2665], ["O", "4e", 0.2713, 0.6882, 0.0634], ["O", "4e", 0.3876, 0.2106, 0.0657]], "relaxed_in": "r²SCAN", "starting_structure": "a calculated one from the Alexandria database"}, "ground_state": {"method": "r²SCAN", "program": "our DFT code", "energy_above_hull_meV_per_atom": 61, "magnetic_order": "ferromagnetic", "kind_of_order_is_decided_in_this_method": false}, "notes_on_the_results": {"notes": ["The remaining notes are on the crystal's structure and ground state.", "Spin–orbit coupling takes the ground state's density of states at the Fermi level from 0.08 to 0.14 per eV per atom."]}, "run_times": {"this_property": ["Our DFT code, r²SCAN single point with Bader charges (20 atoms, 350 k-points, spin-polarised): 66 s on 16 vCPUs (AMD EPYC)."]}}